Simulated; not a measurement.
{"formula": "AgSb2F11", "space_group": "I4/mcm", "property": "Mössbauer parameters", "of": {"nucleus": "121Sb"}, "method": {"name": "r²SCAN", "program": "dft", "known_error": "In our tests its isomer shifts missed 16 measured ones by 0.5 mm/s on average, and its quadrupole couplings missed 83 measured ones of various elements, three of them Sb's, by 10% in the median."}, "notes": ["The parameters are for atoms at rest. Velocities are for the γ ray of 37.13 keV. The coupling is eQVzz, for the ground level's tabulated quadrupole moment Q of −543 mb (Stone, IAEA, INDC(NDS)-0833, 2021).", "The isomer shift is against InSb, from the density at the nucleus by a straight line that is fitted to the measured shifts of 16 sites. In our tests that line put InSb itself at +0.47 mm/s, and not at zero. How well it ranks similar crystals hasn't been tested.", "Spin–orbit coupling is left out, which can move the gradients at and beside Sb. In our tests it moved some heavy elements' by next to nothing, and Bi's in Bi₂Se₃ by over half.", "The remaining notes are on the crystal's structure and ground state.", "r²SCAN puts Cu's and Ag's filled d levels too high, so such a compound's gap is typically 1 to 2 eV too narrow, and can close.", "With spin–orbit coupling a gap in r²SCAN is usually too narrow, so it needn't be nearer the real one than the gap without."], "structure": {"cell": {"a": 9.122, "c": 10.527}, "sites": [["Ag", "4a", 0, 0, 0.25], ["Sb", "8h", 0.1594, 0.6594, 0], ["F", "4d", 0, 0.5, 0], ["F", "8h", 0.3032, 0.8032, 0], ["F", "32m", 0.0519, 0.2428, 0.3728]], "relaxed_in": "r²SCAN", "starting_structure": "a calculated one from the Alexandria database"}, "values": {"sites": {"Sb": {"isomer_shift_mm_per_s": 9.55, "quadrupole_coupling_mm_per_s": -4.79, "Vzz_1e21_V_per_m2": 10.9, "asymmetry": 0.03, "Vzz_axis": "at right angles to c (towards a neighbouring F)"}}}, "ground_state": {"method": "r²SCAN", "program": "dft", "energy_above_hull_meV_per_atom": 18, "magnetic_order": "none"}, "notes_on_the_results": {"notes": ["By Löwdin's projections, Sb's valence shell holds 0.88 s and 1.44 p electrons, of which the p orbital along the axis of Vzz holds 0.48 electrons, and the two across it 0.48 each on average. These counts move charge from anions to cations, so they compare only between sites with like neighbours, and to about 0.03 electron. In our tests an imbalance of under 0.2 electron followed the gradient poorly. In a few test crystals an s electron was worth about −19 mm/s of shift, and a p electron +1."]}, "run_times": {"this_property": ["r²SCAN single point with electric field gradients (28 atoms, 5×5×5 k-mesh): 8 s on 16 vCPUs (AMD EPYC).", "r²SCAN single point (28 atoms, 5×5×5 k-mesh): 10 s on 16 vCPUs (AMD EPYC).", "Together these used 4.8 vCPU-minutes."]}}